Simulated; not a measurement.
{"formula": "Tl3Dy3PaS8", "space_group": "R-3m", "property": "band gap", "method": {"name": "HSE06, without phonons or spin–orbit coupling", "program": "our DFT code", "known_error": "We have no test on such magnets, and in our tests on four magnetic dioxides of actinides HSE06 missed the measured gap by 0.3 eV on average."}, "notes": ["The least direct gap is taken within one spin.", "Spin–orbit coupling, which is left out, may narrow this gap.", "In our tests on 202 insulators with thallium, it took 0.15 eV off the gap in the median, and up to 1.0.", "Real 4f levels can lie within the gap, and absorb light below it.", "HSE06 with spin–orbit coupling isn't set up here for magnets.", "Coordinates of k are in the reciprocal axes of the conventional cell.", "The remaining notes are on the crystal's structure and ground state.", "Few compounds of Pa have been made, so a missing competing phase is likelier than usual.", "Dy is calculated as trivalent, with its 4f electrons held in the core, so their moment and levels are left out. Its PAW file is pslibrary's, regenerated with an added f projector that was set by agreement with VASP.", "A partly filled 5f shell has several states in r²SCAN, and a calculation can end in one that is up to 0.1 eV per atom above the lowest, with another gap and another ranking of the magnetic orders.", "r²SCAN puts the filled 5f levels of protactinium too high and the empty ones too low, so the real gap may be much wider than r²SCAN's.", "r²SCAN+rVV10 can choose the wrong magnetic order, or give one to a crystal that really has none."], "caution": "The crystal's structure or ground state is in some doubt; see the notes after the results.", "structure": {"cell": {"a": 7.993, "c": 22.4}, "sites": [["Tl", "9d", 0.5, 0, 0.5], ["Dy", "9e", 0.5, 0, 0], ["Pa", "3a", 0, 0, 0], ["S", "6c", 0, 0, 0.2674], ["S", "18h", 0.1662, 0.8338, 0.066]], "relaxed_in": "r²SCAN+rVV10", "starting_structure": "a calculated one from the Alexandria database"}, "values": {"band_gap_eV": 1.89, "gap_type": "between opposite spins", "valence_top_at": "zone-boundary point k = (0, 0, 1.5)", "conduction_bottom_at": "Γ", "least_direct_gap_eV": 2.0, "least_direct_gap_at": "Γ"}, "ground_state": {"method": "r²SCAN+rVV10", "program": "our DFT code", "energy_above_hull_meV_per_atom": 31, "band_gap_eV": 0.53, "magnetic_order_without_4f_moments": "ferromagnetic", "kind_of_order_is_decided_in_this_method": false}, "notes_on_the_results": {"notes": ["The valence top is in the majority spin, and the conduction bottom in the other.", "The remaining notes are on the crystal's structure and ground state.", "The ground state's moments on protactinium are the spins alone, without the orbital moments that spin–orbit coupling brings. The real moments on protactinium, and their order, may be quite different, or they may vanish.", "The magnetic order is undecided, since the lowest states are too close to rank with confidence.", "The gap depends on the order: in r²SCAN+rVV10 and on the same k-points, another state, with opposed spins and no net moment, has a gap that is 0.06 eV wider.", "A further run in VASP shows that spin–orbit coupling may open, close or invert a gap in the ground state."]}, "run_times": {"this_property": ["Our DFT code, HSE06 single point with band energies, 2 runs (15 atoms, 25 k-points, bands at 4 k-points, spin-polarised): 2.8 to 3.0 min each on 16 vCPUs (AMD EPYC).", "Our DFT code, PBEsol+U single point, 6 runs (15 atoms, 2×2×2 k-mesh, spin-polarised): 7 s to 2.3 min each on 4 vCPUs (AMD EPYC), summing to 7.6 min.", "Our DFT code, PBEsol+U search for the lowest filling of the orbitals (15 atoms, 2×2×2 k-mesh, spin-polarised, light settings): 16 s on 4 vCPUs (AMD EPYC).", "Together these used 2.1 vCPU-hours."]}}